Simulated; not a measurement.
{"step": "CH3CH(CH2)CH2* → CH3C(CH2)CH2* + H*", "face": "IrAl(110)", "about": "Part of a network of reactions for the thermal atomic layer deposition of IrAl on itself. The slab was cut from the crystal at rev-vdW-DF2's lattice (a = 3.006 Å), and is 6.5 Å thick, with its lowest 50% of atoms held and Al and Ir outermost. In rev-vdW-DF2 it had the lowest surface energy, by only 1 to 3%, of 8 endings of 5 low-index faces that aren't polar, each in its smallest cell, at chemical potentials midway between those of the film's equilibria with its two neighbouring solids. In rev-vdW-DF2's tests of this slab with Cl, CO and an adatom, a finer k-mesh than the energies' moved an energy of adsorption by up to 0.04 eV (2.2%), a wider cell (where the site was the same) by 0.02 eV (1.0%), and more held layers by 0.08 eV (4.1%), where the percentages are of those energies' mean size.", "method": "Plane-wave PAW DFT in our DFT code. rev-vdW-DF2 made the structures and vibrations, from starts that learned potentials proposed, and r²SCAN+rVV10, optB88-vdW and RPBE are single points on those structures. optB88-vdW is close kin to rev-vdW-DF2, so their agreement shows little, and RPBE has no dispersion, so it binds large fragments too weakly. A star marks what is adsorbed. Each fragment is alone in its cell on a clean face, where a film that grows is crowded and rough. Energies are electronic, with no zero-point energy unless they say so. The slab is Al32Ir32, with its lowest 32 atoms held, in a cell of 1.02 nm² by 25 Å, with a dipole correction. Its k-mesh is 2×2 shifted for structures and 3×3 for energies, which are extrapolated from a Gaussian smearing of 0.2 eV. Each energy had a search for lower electronic states. rev-vdW-DF2's also tested for a magnet, and the other methods have spin only where it found one. Wavenumbers are with the slab held still, so by the reduced mass the stretch of a bond to one of its atoms is too low, by up to about half where that atom is much the lighter. Reactants and products are each at their lowest found, and apart, from runs that aren't among those timed here. Atoms count as bonded within 1.22 times the sum of their covalent radii plus 0.1 Å, and hollows of different stacking aren't told apart.", "search": "The learned potential PET-MAD began 18 scans and 40 guesses with the bonds half made, and refined the lowest, which it also tried at 24 other places. Another learned potential climbed from 32 copies of the lowest tops. DFT tried 4 of the lowest paths, and a lower one may exist. Moves between sites and conformers are taken to be faster than the step. One calculator jumped between all these structures, which is the likely cause of any warning on its trajectory's energy.", "known_errors": ["Against 15 barriers of small molecules on Ru, Rh, Ir and NiAl, derived from measurements (three are those of functionals that match molecular beams, one of them RPBE), the mean absolute error was 0.41 eV (46% of the mean size) in rev-vdW-DF2, 0.50 (55%) in r²SCAN+rVV10, 0.35 (39%) in optB88-vdW and 0.16 (18%) in RPBE. On average rev-vdW-DF2 put the 7 from the gas 0.56 eV (77%) too low, the 5 splittings on the surface 0.29 eV (31%) too low and the 3 recombinations 0.28 eV (22%) too high. In rev-vdW-DF2, 29 differences between them of over 0.2 eV (0.87 on average) were 58% off, and 86% had the right sign. So rev-vdW-DF2 missed our pass mark (0.2 eV and 25%, with differences under 50% off and 85% right in sign). RPBE met it. Trends between faces are barely tested. No measured case had a halogen, a precursor or a large ligand, or was on Mo or a silicide.", "A random 162 steps were searched again on PET-MAD alone, about three times as hard and from another seed. In rev-vdW-DF2 its top was over 0.1 eV lower (about 14% of a typical barrier) in 24, and that much higher in 11. Only 10 of the lower ones were converged saddles that lead to the products, and those were at most 0.5 eV lower.", "As a test of the program alone, VASP made r²SCAN+rVV10 single points on the same structures for 1099 steps of smaller fragments without spin. Its barriers differed from our DFT code's by a mean 0.004 eV (0.6% of their mean size), and by at most 0.03."], "outcome": "The top is a saddle that was converged on DFT's forces, with a negative curvature along its mode. DFT relaxations from its two sides gave the structures before and after it. Those could stop at 0.05 eV/Å, so either may be a shelf and no true minimum.", "top_above_the_reactants_eV": {"rev-vdW-DF2": 0.74, "r²SCAN+rVV10": 0.64, "optB88-vdW": 0.84, "RPBE": 0.88, "range": "0.24 eV, 31% of their mean size (0.20 eV without RPBE)"}, "reaction_energy_eV": {"rev-vdW-DF2": -0.59, "r²SCAN+rVV10": -0.73, "optB88-vdW": -0.51, "RPBE": -0.41, "range": "0.32 eV, 57% of their mean size (0.22 eV without RPBE)", "signs": "agree"}, "rates": {"about": "By transition-state theory, at kT/h over the highest in free energy of the top and the two sides, with no tunnelling, diffusion or count of equivalent paths. Where two fragments meet, a constant is per site, and is to be multiplied by both coverages. The adsorbate's atoms vibrate harmonically on a rigid slab, with imaginary modes and those under 50 cm⁻¹ raised to that, which understates the entropy of what is loosely bound.", "°C": [200, 300, 400], "forward": {"rev-vdW-DF2_zero_point_change_to_the_top_eV": -0.08, "rev-vdW-DF2_prefactor_over_the_top_at_300_°C_per_s": "1.2e+12", "log10_rate_constant_per_s": {"rev-vdW-DF2": [5.1, 6.3, 7.2], "r²SCAN+rVV10": [6.2, 7.2, 8.0], "optB88-vdW": [4.0, 5.5, 6.5], "RPBE": [3.6, 5.1, 6.1], "range": [2.6, 2.1, 1.9], "range_without_RPBE": [2.2, 1.7, 1.5]}}, "backward": {"rev-vdW-DF2_zero_point_change_to_the_top_eV": 0.04, "rev-vdW-DF2_prefactor_over_the_top_at_300_°C_per_s": "6.9e+11", "log10_rate_constant_per_s": {"rev-vdW-DF2": [-2.7, -0.2, 1.5], "r²SCAN+rVV10": [-3.1, -0.5, 1.3], "optB88-vdW": [-2.9, -0.4, 1.4], "RPBE": [-2.3, 0.1, 1.8], "range": [0.8, 0.6, 0.5], "range_without_RPBE": [0.4, 0.3, 0.2]}}}, "in_rev-vdW-DF2": {"apart": {"CH3CH(CH2)CH2*": "C to 1 Ir (×2)", "CH3C(CH2)CH2*": "C to 1 Ir (×3)", "H*": "H to 1 Ir"}, "along_the_path": {"before": {"eV_against_the_top_on_the_structures_mesh": -0.87, "parting_C4–H5_Å": 1.12, "bonded": "C to 1 Ir (×2)"}, "top": {"eV_against_the_top_on_the_structures_mesh": 0.0, "parting_C4–H5_Å": 1.25, "bonded": "C to 1 Ir (×3); H to 1 Ir"}, "after": {"eV_against_the_top_on_the_structures_mesh": -0.86, "parting_C4–H5_Å": 2.85, "bonded": "C to 1 Ir (×3); H to 1 Al and 1 Ir"}}, "at_the_top": {"bonds_to_the_slab_Å": {"C1–Ir(s)": [2.19], "C4–Ir(s)": [2.46], "H5–Ir(s)": [1.87], "C6–Ir(s)": [2.18]}, "own_bonds_Å": {"C1–C4": 1.49, "C4–H5": 1.25, "C4–C6": 1.53, "C4–C9": 1.53}, "bader_charge_e": -0.35, "bader_charges_e": {"C1": -0.21, "C4": 0.0, "C6": -0.14, "C9": 0.03}, "work_function_eV": {"clean": 5.22, "with_it": 4.33}, "d_band_centre_of_the_bonded_atoms_when_clean_eV": -1.69, "largest_move_of_a_slab_atom_Å": 0.22, "wavenumbers_cm-1": "71i 94 121 173 227 292 353 402 485 564 668 773 786 913 931 957 985 1038 1065 1087 1175 1212 1320 1350 1398 1421 1430 1438 1618 2887 2936 2939 2979 3005 3007 3022", "structure_Å": "C1 0.00 0.00 1.88; H2 -0.38 -0.89 2.39; H3 1.10 0.05 2.02; C4 -0.70 1.27 2.21; H5 -1.64 1.30 1.38; C6 0.13 2.53 1.99; H7 -0.42 3.40 2.39; H8 1.05 2.45 2.58; C9 -1.58 1.23 3.46; H10 -0.92 1.21 4.35; H11 -2.21 0.32 3.48; H12 -2.23 2.11 3.52; Ir(s) -0.92 0.37 -0.07; Ir(s) 0.72 2.76 -0.10"}}, "run_times": ["a search for a fragment's poses with the learned potential PET-MAD (76 atoms): 279 s on 16 vCPUs (Intel Xeon).", "a search for a step's saddles with the learned potential PET-MAD (76 atoms): 401 s on 16 vCPUs (AMD EPYC).", "rev-vdW-DF2 search for a saddle and its ends in our DFT code, with the learned potential PET-MAD choosing the steps, 2 runs (76 atoms): 420 to 824 s each on 16 vCPUs (AMD EPYC).", "rev-vdW-DF2 relaxation of a slab in our DFT code (64 atoms): 18 s on 16 vCPUs (AMD EPYC).", "rev-vdW-DF2 single point on a slab in our DFT code, with a search for lower electronic states, 3 runs (64 to 76 atoms): 13 to 177 s each on 16 vCPUs (AMD EPYC).", "r²SCAN+rVV10 single point on a slab in our DFT code, with a search for lower electronic states, 2 runs (64 to 76 atoms): 79 to 119 s each on 16 vCPUs (AMD EPYC).", "optB88-vdW single point on a slab in our DFT code, with a search for lower electronic states, 2 runs (64 to 76 atoms): 30 to 93 s each on 16 vCPUs (AMD EPYC, Intel Xeon).", "RPBE single point on a slab in our DFT code, with a search for lower electronic states, 2 runs (64 to 76 atoms): 19 to 38 s each on 16 vCPUs (AMD EPYC, Intel Xeon).", "searches for saddles and their ends with a learned potential, and not DFT (76 atoms): 15 s on one shared H100.", "rev-vdW-DF2 force constants of an adsorbate by finite differences in our DFT code, 2 runs (76 atoms): 940 to 985 s each on 16 vCPUs (AMD EPYC, Intel Xeon)."]}